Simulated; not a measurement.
{"material": "amorphous Ge₃₄As₂₆Te₄₀", "nominal_atomic_percent": {"As": 26.0, "Ge": 34.0, "Te": 40.0}, "how_its_cells_were_made": "A learned potential (a NEP) cooled 6 melts of about 100 atoms (starting temperature 1200 K) at 0.7 K/ps, under 0.3 GPa, and another, PET-MAD, annealed them. VASP, in r²SCAN+rVV10 without spin, then relaxed each glass's atoms and volume at 0 K. The melts were cooled under a load, which was chosen to bring six trial glasses near their measured densities. So fast a quench leaves more disorder than a real glass has, and the composition may really crystallise or unmix.", "cells": 6, "density": {"method": "The volume that VASP's r²SCAN+rVV10 gave after the learned potential's quench.", "known_error": "It was about 4% under the measured density in 32 chalcogenide glasses and films.", "g_per_cm3": 5.26}, "thermal_conductivity": {"method": "Calculated by the harmonic theory of Allen and Feldman, in r²SCAN+rVV10 without spin, by our plane-wave PAW DFT code. That relaxed each cell's atoms again at its volume, to 0.003 eV/Å, and found its force constants by perturbation theory, at 300 eV and Γ. They were interpolated to 4×4×4 wavevectors. The long-ranged forces of the Born charges are left out in every cell, where the filled and empty levels at that k-point, which may be a defect's, lie within 0.5 eV, and the levels there are smeared by 0.05 eV. A mode's diffusivity sums its couplings to the others by the heat flux, and we gave that sum's delta function a Gaussian's standard deviation of 0.36 to 0.38 meV, which is four spacings of the lower half of the modes. The modes have Bose–Einstein statistics, and the structure is frozen at every temperature. Anharmonicity, the long free paths of sound waves, any electrons' heat and a film's interfaces are left out.", "known_error": "It usually reads low, and it failed its check on changes. For about 35 chalcogenide glasses and films at room temperature, it gave a median of about 0.75 of the measured value, and 0.6 to 1.15 for eight in ten. Most bulk selenides read about 0.7, as did Ge₂Sb₂Te₅, the best-measured film, while one laboratory's films and two Te-rich glasses mostly read high. It followed the changes among bulk Ge–Ga–Se glasses, but among like tellurides it did worse than assuming none. Other temperatures are unchecked, and many such glasses soften or crystallise below 600 K.", "numerical_tests": "In tests on about ten chalcogenide cells, another k-point moved the value at 300 K by up to 4%, and the recommended 500 eV by about 1% at most. Leaving out the Born charges' forces lowered it by 2 to 6%. VASP's force constants, with our own sum, gave 7% more in one cell. Twice the atoms moved GeSe₂'s by −1 ± 3%.", "at_300_k_w_per_m_k": 0.149, "its_standard_error_over_the_cells": 0.003, "by_cell_at_300_k_w_per_m_k": {"1": 0.14, "2": 0.155, "3": 0.157, "4": 0.145, "5": 0.152, "6": 0.148}, "thermal_diffusivity_at_300_k_mm2_per_s": 0.113, "by_temperature_w_per_m_k": {"100 K": 0.137, "150 K": 0.144, "200 K": 0.147, "250 K": 0.149, "300 K": 0.149, "400 K": 0.15, "500 K": 0.151, "600 K": 0.151}}, "minimum_thermal_conductivity": {"method": "Cahill and Pohl's formula, for comparison, with the speeds of sound from Voigt's averages of VASP's r²SCAN+rVV10 elastic constants. For those a learned potential proposed how the ions follow a strain.", "known_error": "It reads high. For about 35 chalcogenides, the value at 300 K was a median 1.3 times the measured one, and 1.1 to 2.1 for eight in ten. Such cells' Young's moduli average about 14% under the measured ones, so the speeds are probably a little low.", "longitudinal_and_transverse_speeds_km_per_s": [2.55, 1.41], "at_300_k_w_per_m_k": 0.3, "at_high_temperature_w_per_m_k": 0.31}, "thermodynamics": {"method": "Our harmonic sums over the same r²SCAN+rVV10 modes of our DFT code, at constant volume.", "known_error": "They weren't checked against measurements. They leave out anharmonicity, expansion, the glass transition and the configurational entropy.", "heat_capacity_j_per_g_k": {"100 K": 0.193, "150 K": 0.225, "200 K": 0.239, "250 K": 0.247, "300 K": 0.251, "400 K": 0.256, "500 K": 0.258, "600 K": 0.259}, "vibrational_entropy_at_300_k_j_per_k_and_mole_of_atoms": 42.9, "zero_point_energy_mev_per_atom": 23.9}, "vibrations": {"method": "Our sums over the same harmonic r²SCAN+rVV10 modes and Allen–Feldman diffusivities of our DFT code, with the cells pooled. A participation ratio is 1 where all atoms share a mode's energy equally.", "known_error": "They weren't checked against measurements. In four cells of various glasses, VASP's wavenumbers agreed within about 5 cm⁻¹ (root mean square). So small a cell describes the lowest band poorly, and overstates a localised mode's participation ratio.", "columns": ["per cent of the modes", "their mean diffusivity in mm²/s", "per cent of the conductivity at 300 K", "their mean participation ratio at Γ"], "by_wavenumber_per_cm": {"0 to 20": [1.9, 0.545, 9.7, 0.28], "20 to 40": [8.5, 0.301, 23.6, 0.39], "40 to 60": [12.6, 0.211, 24.5, 0.41], "60 to 80": [12.8, 0.161, 18.9, 0.45], "80 to 100": [10.2, 0.11, 10.3, 0.43], "100 to 120": [5.7, 0.069, 3.6, 0.28], "120 to 140": [5.1, 0.038, 1.7, 0.2], "140 to 160": [5.7, 0.027, 1.4, 0.17], "160 to 180": [5.8, 0.02, 1.0, 0.13], "180 to 200": [7.0, 0.023, 1.4, 0.14], "200 to 220": [8.5, 0.024, 1.7, 0.16], "220 to 240": [7.5, 0.022, 1.4, 0.14], "240 to 260": [6.0, 0.014, 0.7, 0.1], "260 to 280": [2.3, 0.006, 0.1, 0.06], "280 to 300": [0.1, 0.0, 0.0, 0.03]}}, "run_times": ["r²SCAN+rVV10 relaxation, perturbation theory and Allen–Feldman sums in our DFT code, 6 runs (100 atoms): 938 to 1,221 s each on 16 vCPUs (AMD EPYC)."]}